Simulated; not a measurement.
{"formula": "CuScSb2S5", "space_group": "Cmc2_1", "property": "self-trapping of a carrier as a small polaron", "of": {"carrier": "electron"}, "method": {"name": "r²SCAN+rVV10 supercell at one k-point, searched from several distortions in PBEsol, with the carrier's self-interaction avoided by taking its energy from an orbital of the distorted, neutral cell and its forces from a run with a twentieth of it, and corrected for the cell's size", "program": "VASP 6.6.1, with our DFT code for the permittivities, and pydefect 0.10.1 for the correction", "known_error": "In 34 cases in oxides and halides, of which only three were free holes, it agreed with measurement on whether a carrier traps itself."}, "notes": ["A starting distortion around a single atom was calculated for Sb and Sc, and for no other element.", "Only a few of the crystal's bonds and sites were distorted, so a trap elsewhere isn't ruled out.", "The values leave out spin–orbit coupling.", "The remaining notes are on the crystal's structure and ground state.", "r²SCAN+rVV10 puts Cu's and Ag's filled d levels too high, so such a compound's gap is typically 0.6 to 1.1 eV too narrow, and can close."], "values": {"trapping_energy_eV": 0.0}, "structure": {"cell": {"a": 3.777, "b": 17.925, "c": 11.718}, "sites": [["Cu", "4a", 0, 0.0737, 0], ["Sc", "4a", 0, 0.2997, 0.4495], ["Sb", "4a", 0, 0.3491, 0.7845], ["Sb", "4a", 0, 0.4123, 0.1866], ["S", "4a", 0, 0.0058, 0.163], ["S", "4a", 0, 0.1524, 0.4346], ["S", "4a", 0, 0.189, 0.0922], ["S", "4a", 0, 0.2115, 0.795], ["S", "4a", 0, 0.4412, 0.395]], "relaxed_in": "r²SCAN+rVV10", "starting_structure": "a calculated one from the Alexandria database"}, "ground_state": {"method": "r²SCAN+rVV10", "program": "our DFT code", "energy_above_hull_meV_per_atom": 16, "magnetic_order": "none"}, "notes_on_the_results": {"notes": ["The supercell has 54 atoms, and its images lie 10.6 Å apart. In that cell, at one mean-value k-point, away from Γ, VASP relaxed five starting distortions with PBEsol, in which none bound the electron, and then the likeliest of them with r²SCAN+rVV10. In r²SCAN+rVV10, at that k-point, the undistorted cell's lowest empty orbital is 46% on Sb, 26% on S, 18% on Sc and 10% on Cu, counting only what lies within spheres about the atoms, which would miss much of it if it is s-like.", "No self-trapped electron was found. Held on a single Sb (one with 5 S neighbours), it costs 0.33 eV more than a free electron at the conduction-band bottom, and is on the verge of spreading out. So the trapping energy is given as 0. A large polaron, wider than the cell, isn't ruled out."]}, "run_times": {"this_property": ["Our DFT code, r²SCAN single point, 2 runs (18 atoms): 16 s (24 k-points) and 47 s (120 k-points) on 4 vCPUs (AMD EPYC).", "Our DFT code, r²SCAN single point with band energies, 2 runs (18 atoms, 81 k-points): 16 s (bands at 16 k-points) and 26 s (bands at 86 k-points) on 16 vCPUs (AMD EPYC).", "Our DFT code, r²SCAN DFPT Γ-point phonons, permittivity and Born charges with their ground state (18 atoms, 81 k-points, further k-points of its own for the field's response): 2.3 min on 16 vCPUs (Intel Xeon).", "pydefect, finite-size charge corrections: 3 s on 4 vCPUs (AMD EPYC)."]}}